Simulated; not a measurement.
{"formula": "BaCuScTe3", "space_group": "Cmcm", "property": "electronic permittivity and Born charges", "method": {"name": "HSE06 perturbation theory, with the ions held, on the structure from r²SCAN+rVV10", "program": "dft", "known_error": "In our tests of HSE06 on 19 crystals without moments, the electronic permittivity was typically 2% from the measured one, and at worst 35% too low."}, "notes": ["The structure's stability wasn't tested in HSE06.", "The values leave out spin–orbit coupling.", "The remaining notes are on the crystal's structure and ground state.", "r²SCAN+rVV10 puts Cu's and Ag's filled d levels too high, so such a compound's gap is typically 0.6 to 1.1 eV too narrow, and can close.", "With spin–orbit coupling a gap in r²SCAN+rVV10 is usually too narrow, so it needn't be nearer the real one than the gap without."], "caution": "Some of these results are doubtful; see the notes after them.", "structure": {"cell": {"a": 4.317, "b": 14.662, "c": 10.981}, "sites": [["Ba", "4c", 0, 0.2485, 0.25], ["Cu", "4c", 0, 0.5344, 0.25], ["Sc", "4a", 0, 0, 0], ["Te", "4c", 0, 0.9328, 0.25], ["Te", "8f", 0, 0.3672, 0.5523]], "relaxed_in": "r²SCAN+rVV10", "starting_structure": "a calculated one, made by putting other elements into a structure from the Materials Project or the Crystallography Open Database and relaxing it with the learned potential PET-OMat"}, "values": {"electronic_permittivity": null, "refractive_index": null, "principal_refractive_indices": null, "birefringence": null, "reflectance_below_the_gap": null, "electronic_polarisability_Å3_per_formula_unit": null, "electronic_permittivity_tensor": null, "born_charges_e": null}, "ground_state": {"method": "r²SCAN+rVV10", "program": "dft", "energy_above_hull_meV_per_atom": 0, "magnetic_order": "none"}, "notes_on_the_results": {"notes": ["Those differ slightly, which adds to the error of any difference between the runs, and can by itself fail a check.", "The numbers that follow are only as calculated, and are too unsure to count as results. The response to a field didn't converge with the k-points of our usual mesh, and no finer one was run.", "Electronic permittivity ε∞, with the ions held: 8.59 along a, 7.33 along b and 8.70 along c, with a mean of 8.21. Well below the gap and above the vibrations, the mean gives a refractive index of 2.865, and the birefringence is 0.241.", "Born charges in e, as means over directions: Ba +2.99 (principal values +2.53, +2.72 and +3.72), Cu +0.53, Sc +3.88 (principal values +2.27, +4.66 and +4.73), Te1 −2.40 (principal values −3.51, −1.88 and −1.80), Te2 −2.51 (principal values −3.00, −2.53 and −1.98).", "Where the gap without exact exchange is narrow or closed, as it is here, HSE06's electronic permittivity can be far off."]}, "run_times": {"this_property": ["HSE06 single point (12 atoms, 24 k-points): 18 s on 16 vCPUs (AMD EPYC).", "HSE06 DFPT permittivity and Born charges with their ground state (12 atoms, 24 k-points): 21 min on 32 vCPUs (AMD EPYC).", "r²SCAN DFPT permittivity and Born charges with their ground state (12 atoms, 24 k-points): 95 s on 16 vCPUs (AMD EPYC).", "r²SCAN DFPT permittivity and Born charges with their ground state (12 atoms, 120 k-points, 240-point k-mesh for the density and further k-points of its own for the field's response): 18 min on 4 vCPUs (Intel Xeon Platinum 8124M).", "Together these used 13 vCPU-hours."]}}